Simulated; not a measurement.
{"fragment": "AlHI", "formula": "AlHI", "face": "η₂-CuAl(001)", "about": "Part of a network of reactions for the thermal atomic layer deposition of CuAl on itself. The slab was cut from the crystal at rev-vdW-DF2's lattice (a = 12.064, b = 4.085, c = 6.914 Å), and is 11.3 Å thick, with its lowest 70% of atoms held and Al and Cu outermost. That cell is monoclinic, with β = 124.9°. In rev-vdW-DF2 it had the lowest surface energy of 43 endings of 6 low-index faces that aren't polar, each in its smallest cell, at chemical potentials midway between those of the film's equilibria with its two neighbouring solids. In rev-vdW-DF2's tests of this slab with Cl, CO and an adatom, a finer k-mesh than the energies' moved an energy of adsorption by up to 0.02 eV (1.6%), a wider cell (where the site was the same) by 0.01 eV (1.1%), and more held layers by 0.05 eV (3.6%), where the percentages are of those energies' mean size. The film is taken to be this form of the crystal, though it may grow in another, or be amorphous.", "method": "Plane-wave PAW DFT. rev-vdW-DF2 made the structures and vibrations, from starts that learned potentials proposed, and r²SCAN+rVV10, optB88-vdW and RPBE are single points on those structures. optB88-vdW is close kin to rev-vdW-DF2, so their agreement shows little, and RPBE has no dispersion, so it binds large fragments too weakly. A star marks what is adsorbed. Each fragment is alone in its cell on a clean face, where a film that grows is crowded and rough. Energies are electronic, with no zero-point energy unless they say so. The slab is Al60Cu55, with its lowest 80 atoms held, in a cell of 1.23 nm² by 27.5 Å, with a dipole correction. Its k-mesh is 2×2 shifted for structures and 3×3 shifted for energies, which are extrapolated from a Gaussian smearing of 0.2 eV. Each energy had a search for lower electronic states. rev-vdW-DF2's also tested for a magnet, and the other methods have spin only where it found one. Free molecules and solids were relaxed in rev-vdW-DF2 too, in cells and meshes of their own, and each method has one cutoff for them and the slab. Atoms count as bonded within 1.22 times the sum of their covalent radii plus 0.1 Å, and hollows of different stacking aren't told apart. Wavenumbers are with the slab held still, so by the reduced mass the stretch of a bond to one of its atoms is too low, by up to about half where that atom is much the lighter.", "search": "The learned potential PET-MAD relaxed 40 starts, which were made by docking it at random sites. It then tried 16 changes to the lowest. Another learned potential relaxed 96 more starts. DFT relaxed 5 of the proposed structures.", "known_errors": ["Against 9 binding energies of H, O and small molecules on Ru, Rh and Ir, derived from measurements, the mean absolute error was 0.33 eV (29% of the mean size) in rev-vdW-DF2, 0.49 (43%) in r²SCAN+rVV10, 0.33 (29%) in optB88-vdW and 0.29 (25%) in RPBE. In rev-vdW-DF2, all of them were too strong. RPBE's error is mostly that of NH₃ and two alkanes, which it binds too weakly or not at all. In rev-vdW-DF2, 7 differences between them of over 0.2 eV (0.61 on average) were 25% off, and 100% had the right sign. So rev-vdW-DF2 missed our pass mark (0.2 eV and 25%, with differences under 50% off and 85% right in sign). Trends between faces are barely tested. No measured case had a halogen, a precursor or a large ligand, or was on Mo or a compound.", "In all 26 whole reactions that were checked against tabulated enthalpies (of metal halides, carbonyls and RuO₄), all four methods put the way from the gaseous precursor to the film too far uphill, by a mean 1.6 to 1.9 eV a molecule (47% to 57% of the mean size). Their spread doesn't show this error, and how it's shared among the steps is unknown.", "A random 75 early fragments were searched again, about three times as hard and from another seed. In rev-vdW-DF2 that found a state over 0.1 eV lower (3% of a mean formation energy) in 6 of them, by at most 0.8 eV. The larger ones among them had had about 50 to 65 starts on PET-MAD, where later ones have 112."], "formation_energy_eV": {"reaction": "Al(solid) + HI(g) → AlHI*", "rev-vdW-DF2": -1.97, "r²SCAN+rVV10": -2.05, "optB88-vdW": -2.14, "RPBE": -1.42, "range": "0.72 eV, 38% of their mean size (0.17 eV without RPBE)", "signs": "agree"}, "in_rev-vdW-DF2": {"bonded": "Al to 3 Al and 2 Cu; H to 1 Al; I to 1 Al", "bonds_to_the_slab_Å": {"Al1–Al(s)": [2.49, 2.66, 2.89], "Al1–Cu(s)": [2.61, 2.9], "H2–Al(s)": [1.82], "I3–Al(s)": [2.96]}, "own_bonds_Å": {"Al1–H2": 1.72, "Al1–I3": 2.64}, "bader_charge_e": -0.67, "bader_charges_e": {"Al1": 0.89, "H2": -0.84, "I3": -0.71}, "work_function_eV": {"clean": 4.09, "with_it": 4.24}, "d_band_centre_of_the_bonded_atoms_when_clean_eV": -3.68, "largest_move_of_a_slab_atom_Å": 0.24, "wavenumbers_cm-1": "28 46 80 161 249 311 551 1015 1328", "poses_and_their_eV_above_it_on_the_structures_mesh": [["Al to 3 Al and 2 Cu; H to 1 Al; I to 1 Al", 0.0], ["Al to 3 Al and 2 Cu; H to 1 Al", 0.04], ["Al to 3 Al and 2 Cu; H to 1 Al; I to 1 Al", 0.08]], "structure_Å": "Al1 0.00 0.00 1.38; H2 -1.12 1.27 1.70; I3 2.12 -0.35 2.91; Cu(s) 0.29 0.21 -1.21; Al(s) 2.53 -0.16 -0.01; Al(s) -1.12 2.00 0.03; Cu(s) 1.41 2.09 -0.06; Al(s) -0.97 -1.95 0.18"}, "run_times": ["a search for a fragment's poses with the learned potential PET-MAD (118 atoms): 205 s on 16 vCPUs (AMD EPYC).", "relaxations with a learned potential, and not DFT (118 atoms): 8 s on one shared H100.", "rev-vdW-DF2 relaxation of a slab, 6 runs (115 to 118 atoms): 104 to 143 s each on 16 vCPUs (AMD EPYC, Intel Xeon).", "rev-vdW-DF2 single point on a slab, with a search for lower electronic states, 4 runs (115 to 118 atoms): 61 to 819 s each on 16 vCPUs (Intel Xeon).", "r²SCAN+rVV10 single point on a slab, with a search for lower electronic states, 2 runs (115 to 118 atoms): 171 to 218 s each on 16 vCPUs (AMD EPYC).", "optB88-vdW single point on a slab, with a search for lower electronic states, 2 runs (115 to 118 atoms): 135 to 266 s each on 16 vCPUs (Intel Xeon).", "RPBE single point on a slab, with a search for lower electronic states, 2 runs (115 to 118 atoms): 43 to 91 s each on 16 vCPUs (AMD EPYC, Intel Xeon).", "rev-vdW-DF2 force constants of an adsorbate by finite differences in the DFT code (118 atoms): 519 s on 16 vCPUs (AMD EPYC)."]}